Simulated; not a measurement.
{"formula": "BaAgInSe3", "space_group": "P2_1/m", "property": "electric field gradients and quadrupole couplings", "method": {"name": "r²SCAN+rVV10", "program": "dft", "known_error": "In our tests on 74 crystals, 83 quadrupole couplings of various elements lay typically 10% from the measured ones, and within 25% four times in five, though small ones can be far off."}, "notes": ["The gradients are for atoms at rest. Vzz is the tensor's principal value of largest size. A coupling is the size of eQVzz/h, for the isotope's tabulated quadrupole moment Q (Stone, IAEA, INDC(NDS)-0833, 2021). A site's number counts its element's sites in the structure's order.", "Spin–orbit coupling is left out, which can move the gradients at and beside In. In our tests it moved some heavy elements' by next to nothing, and Bi's in Bi₂Se₃ by over half.", "The remaining notes are on the crystal's structure and ground state.", "r²SCAN+rVV10 puts Cu's and Ag's filled d levels too high, so such a compound's gap is typically 0.6 to 1.1 eV too narrow, and can close."], "caution": "Some of these results are doubtful; see the notes after them.", "structure": {"cell": {"a": 8.337, "b": 4.254, "c": 9.335, "beta": 105.49}, "sites": [["Ag", "2e", 0.0753, 0.25, 0.086], ["Ba", "2e", 0.2097, 0.25, 0.7594], ["In", "2e", 0.6761, 0.25, 0.6462], ["Se", "2e", 0.1059, 0.25, 0.3762], ["Se", "2e", 0.5517, 0.25, 0.3511], ["Se", "2e", 0.7353, 0.25, 0.951]], "relaxed_in": "r²SCAN+rVV10", "starting_structure": "a calculated one from the Open Quantum Materials Database"}, "values": {"sites": {"Ag": {"Vzz_1e21_V_per_m2": -0.87, "asymmetry": 0.65}, "Ba": {"Vzz_1e21_V_per_m2": 3.73, "asymmetry": 0.44, "isotope": "137Ba", "quadrupole_coupling_size_MHz": 21.3, "highest_NQR_line_MHz": 11.0}, "In": {"Vzz_1e21_V_per_m2": -7.3, "asymmetry": 0.33, "Vzz_axis": "towards a neighbouring Se", "isotope": "115In", "quadrupole_coupling_size_MHz": 136, "highest_NQR_line_MHz": 22.5}, "Se1": {"Vzz_1e21_V_per_m2": 8.9, "asymmetry": 0.91}, "Se2": {"Vzz_1e21_V_per_m2": -8.56, "asymmetry": 0.77}, "Se3": {"Vzz_1e21_V_per_m2": -10.9, "asymmetry": 0.39}}}, "ground_state": {"method": "r²SCAN+rVV10", "program": "dft", "energy_above_hull_meV_per_atom": 53, "magnetic_order": "none"}, "notes_on_the_results": {"notes": ["By Löwdin's projections, In's p orbital along the axis of Vzz holds 0.56 electrons, and the two across it 0.52 each on average. These counts move charge from anions to cations, so they compare only between sites with like neighbours, and to about 0.03 electron. In our tests an imbalance of under 0.2 electron followed the gradient poorly.", "Where the asymmetry is near 1, Vzz's sign and axis say little."]}, "run_times": {"this_property": ["r²SCAN+rVV10 single point with electric field gradients (12 atoms, 120 k-points): 10 s on 16 vCPUs (AMD EPYC).", "r²SCAN+rVV10 single point (12 atoms, 120 k-points): 15 s on 16 vCPUs (AMD EPYC).", "Together these used 6.7 vCPU-minutes."]}}